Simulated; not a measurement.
{"material": "amorphous Mg₁O₀.₇₃N₀.₁₈ on GaN", "family": "amorphous insulators on GaN and silicon carbide", "design": {"channel": "GaN", "host": "Mg", "guest": null, "share": 0.3, "nitrogen": 0.2}, "what": "one cell of amorphous Mg₁O₀.₇₃N₀.₁₈", "formula": "Mg71N12O53", "method": "Quenched from the melt with the learned potential PET-MAD, which also gave the vibrations, and relaxed with its cell in r²SCAN (our DFT code). The gap with vibrations is from one snapshot, so its difference from the gap at rest is noisy. A gap is at Γ. It passes over one filled level for every 20 anions, and up to as many empty ones that are spread over fewer than ten atoms. The optical permittivity is from r²SCAN in VASP.", "check_against_measurements": {"summary": "Barriers for holes were compared with 18 photoemission values from three groups, mostly of simple oxides on GaN. A change of insulator within one group's values was 0.63 eV off, against 1.03 eV for predicting no change, but among the metal oxides alone it was hardly better than predicting no change. Barriers for electrons failed the same check (1.6 eV off, no better than no change), and oxynitrides, the interface's own dipole and the other properties are unchecked.", "properties": {"barrier for holes": {"bar": "missed, with an error in a change of 0.63 eV, where 0.5 was allowed and predicting no change gives 1.03", "least_change_taken_as_resolved": "0.65 eV"}}, "failed": {"barrier for electrons": "an error in a change of 1.63 eV, against a bar of 0.50 and 1.60 for predicting no change"}}, "known_limit": "Against 12 measured cases on GaN and SiC, ten of this method's conduction edges were within about 0.8 eV, as often high as low. MgO's was about 3 eV too low, and that of an oxide of Al and Ti 1.5 eV too high. So a change in the barrier for electrons between insulators was no better than predicting none.", "caveats": ["By our own rule, a cell is partly crystallised if its cations' strongest Bragg peak is over half a perfect crystal's. Glassy ones have 0.15 to 0.4 of it, and some lie between.", "The hybrid's gaps of these glasses can miss those of real films by about 2 eV either way. Silica's is 9.9 eV against a measured 8.9 (Afanas'ev and Stesmans, 2000), and MgO's barriers on GaN are 2.3 eV for holes and 0.1 for electrons, against a measured 1.2 and 2.8 (Supardan and colleagues, 2019)."], "quench_ps": 13.8, "partly_crystallised": false, "density_g_cm3": 2.795, "optical_permittivity_zz": 3.405, "gap_ev": {"r2scan": 2.081, "hse06": 2.781, "dielectric_dependent_pbe0": 3.835, "dielectric_dependent_pbe0_with_vibrations": 3.614}, "cations": {"Mg": {"anions_around": 4.225, "median_bond_angstrom": 2.032}}, "largest_force_left_ev_angstrom": 0.033, "structure_from_learned_potential": {"lattice_angstrom": [[11.83, 0.0, 0.0], [0.0, 11.83, 0.0], [0.0, 0.0, 11.83]], "sites_fractional": [["Mg", 0.4644, 0.9128, 0.3195], ["O", 0.3155, 0.7887, 0.8977], ["Mg", 0.5541, 0.1101, 0.2398], ["O", 0.6525, 0.0822, 0.6136], ["O", 0.8872, 0.2763, 0.252], ["Mg", 0.3625, 0.9464, 0.8651], ["O", 0.3461, 0.838, 0.3968], ["Mg", 0.2097, 0.3193, 0.0255], ["Mg", 0.7726, 0.2264, 0.8584], ["O", 0.3931, 0.0443, 0.2388], ["N", 0.0537, 0.5908, 0.503], ["Mg", 0.5667, 0.1016, 0.7555], ["Mg", 0.8049, 0.0377, 0.694], ["Mg", 0.8995, 0.8504, 0.173], ["O", 0.1186, 0.0625, 0.1812], ["O", 0.5951, 0.6792, 0.0499], ["Mg", 0.8452, 0.7513, 0.3603], ["Mg", 0.7673, 0.1759, 0.1333], ["N", 0.4816, 0.6387, 0.7963], ["Mg", 0.1703, 0.9479, 0.071], ["N", 0.8565, 0.02, 0.137], ["O", 0.9218, 0.3793, 0.5499], ["Mg", 0.6193, 0.3574, 0.3555], ["O", 0.549, 0.8195, 0.5614], ["Mg", 0.0854, 0.4234, 0.5517], ["N", 0.1242, 0.6317, 0.0172], ["O", 0.9069, 0.7648, 0.03], ["N", 0.1489, 0.2499, 0.6798], ["O", 0.9804, 0.7325, 0.2606], ["Mg", 0.6155, 0.5349, 0.8394], ["Mg", 0.7735, 0.4378, 0.1996], ["Mg", 0.2166, 0.6444, 0.548], ["O", 0.8864, 0.2045, 0.732], ["Mg", 0.8573, 0.454, 0.971], ["O", 0.1398, 0.3878, 0.1649], ["O", 0.4948, 0.9467, 0.7457], ["Mg", 0.3719, 0.6083, 0.3109], ["Mg", 0.2198, 0.5365, 0.1453], ["Mg", 0.2705, 0.1365, 0.1817], ["Mg", 0.2167, 0.821, 0.2983], ["Mg", 0.974, 0.9536, 0.4891], ["Mg", 0.508, 0.9861, 0.5689], ["Mg", 0.886, 0.1148, 0.3028], ["Mg", 0.224, 0.7332, 0.7687], ["Mg", 0.3764, 0.5215, 0.9138], ["O", 0.9878, 0.1189, 0.4364], ["Mg", 0.3039, 0.1293, 0.7072], ["Mg", 0.3953, 0.1231, 0.3927], ["Mg", 0.6048, 0.7581, 0.1925], ["O", 0.723, 0.8656, 0.9483], ["Mg", 0.9814, 0.3507, 0.1385], ["O", 0.2983, 0.0499, 0.0074], ["Mg", 0.2667, 0.7208, 0.0401], ["Mg", 0.871, 0.932, 0.9744], ["Mg", 0.2655, 0.9186, 0.5241], ["Mg", 0.1636, 0.0909, 0.9048], ["Mg", 0.4441, 0.3399, 0.2125], ["O", 0.346, 0.2616, 0.1006], ["O", 0.7078, 0.2878, 0.4869], ["O", 0.874, 0.6115, 0.6684], ["Mg", 0.7942, 0.2981, 0.6289], ["Mg", 0.8726, 0.5562, 0.5109], ["O", 0.7772, 0.4777, 0.3604], ["O", 0.227, 0.0063, 0.7806], ["O", 0.3019, 0.7824, 0.6264], ["N", 0.2057, 0.5592, 0.7116], ["Mg", 0.6549, 0.1345, 0.4559], ["Mg", 0.0072, 0.1615, 0.6123], ["Mg", 0.589, 0.3919, 0.5919], ["Mg", 0.5286, 0.5352, 0.0908], ["O", 0.8242, 0.9077, 0.4254], ["O", 0.9727, 0.4423, 0.8452], ["Mg", 0.3826, 0.4354, 0.4601], ["Mg", 0.2133, 0.3514, 0.3119], ["O", 0.2373, 0.1888, 0.3443], ["Mg", 0.0737, 0.6357, 0.3488], ["O", 0.4398, 0.1858, 0.8231], ["Mg", 0.6456, 0.5853, 0.3924], ["N", 0.7961, 0.2987, 0.0132], ["Mg", 0.4041, 0.9451, 0.1045], ["Mg", 0.7134, 0.8231, 0.5435], ["O", 0.5729, 0.924, 0.1903], ["N", 0.0447, 0.9642, 0.9489], ["O", 0.2161, 0.6511, 0.2745], ["O", 0.5454, 0.0196, 0.4085], ["Mg", 0.83, 0.4934, 0.7631], ["Mg", 0.3886, 0.564, 0.6685], ["Mg", 0.6516, 0.9074, 0.8107], ["Mg", 0.9839, 0.6404, 0.1145], ["O", 0.2511, 0.4111, 0.8967], ["O", 0.0814, 0.222, 0.9708], ["O", 0.5478, 0.4664, 0.4562], ["Mg", 0.2525, 0.3861, 0.727], ["Mg", 0.4471, 0.7356, 0.472], ["Mg", 0.7208, 0.9484, 0.2855], ["O", 0.4219, 0.3975, 0.6639], ["Mg", 0.5054, 0.3372, 0.7981], ["O", 0.7642, 0.8694, 0.696], ["Mg", 0.0388, 0.6219, 0.674], ["O", 0.7169, 0.1195, 0.2971], ["O", 0.4992, 0.2414, 0.3374], ["Mg", 0.6333, 0.9817, 0.0325], ["Mg", 0.2306, 0.2183, 0.518], ["O", 0.5219, 0.6885, 0.3203], ["O", 0.7057, 0.0717, 0.8419], ["O", 0.3638, 0.5965, 0.4953], ["N", 0.3417, 0.0797, 0.5497], ["O", 0.4934, 0.9162, 0.9702], ["Mg", 0.6248, 0.3258, 0.0372], ["N", 0.048, 0.7668, 0.7668], ["Mg", 0.1226, 0.0684, 0.3468], ["O", 0.5218, 0.4276, 0.9402], ["Mg", 0.88, 0.7624, 0.7288], ["Mg", 0.1222, 0.5243, 0.8792], ["N", 0.6809, 0.3785, 0.74], ["O", 0.5845, 0.1515, 0.0732], ["Mg", 0.4829, 0.7462, 0.9402], ["Mg", 0.0004, 0.0955, 0.0658], ["Mg", 0.0706, 0.9369, 0.7658], ["N", 0.6025, 0.4122, 0.1847], ["O", 0.369, 0.5883, 0.0689], ["O", 0.2745, 0.8482, 0.1446], ["O", 0.3464, 0.4482, 0.2871], ["O", 0.9046, 0.4984, 0.1215], ["O", 0.1268, 0.9167, 0.4173], ["O", 0.7656, 0.5731, 0.8969], ["O", 0.9701, 0.0017, 0.6477], ["Mg", 0.8533, 0.3376, 0.4054], ["Mg", 0.4588, 0.7885, 0.699], ["O", 0.2245, 0.3772, 0.4762], ["Mg", 0.0242, 0.2854, 0.815], ["Mg", 0.7505, 0.7096, 0.9927], ["Mg", 0.4283, 0.1645, 0.9924], ["O", 0.7567, 0.678, 0.4727], ["Mg", 0.0449, 0.7706, 0.9364], ["O", 0.7566, 0.7909, 0.2307]]}, "structure_after_r2scan": {"lattice_angstrom": [[11.357, -0.303, -0.273], [-0.303, 12.07, -0.198], [-0.273, -0.198, 11.899]], "sites_fractional": [["Mg", 0.4301, 0.9157, 0.3152], ["O", 0.3325, 0.7926, 0.9102], ["Mg", 0.5556, 0.1079, 0.2396], ["O", 0.6603, 0.0806, 0.6225], ["O", 0.8946, 0.2775, 0.2565], ["Mg", 0.3671, 0.9437, 0.8537], ["O", 0.3285, 0.8161, 0.3951], ["Mg", 0.2215, 0.3154, 0.0207], ["Mg", 0.7869, 0.2369, 0.8736], ["O", 0.3822, 0.049, 0.2412], ["N", 0.0454, 0.5904, 0.4877], ["Mg", 0.5723, 0.0966, 0.7651], ["Mg", 0.8192, 0.0421, 0.7029], ["Mg", 0.8875, 0.8751, 0.1652], ["O", 0.0937, 0.0608, 0.1873], ["O", 0.5887, 0.6758, 0.0501], ["Mg", 0.8511, 0.7671, 0.3562], ["Mg", 0.7668, 0.1867, 0.1397], ["N", 0.4859, 0.6453, 0.7969], ["Mg", 0.1535, 0.9485, 0.0785], ["N", 0.8353, 0.0304, 0.1049], ["O", 0.9523, 0.3368, 0.5659], ["Mg", 0.6353, 0.3545, 0.3717], ["O", 0.549, 0.8182, 0.5522], ["Mg", 0.0972, 0.4371, 0.5563], ["N", 0.1121, 0.6396, 0.9967], ["O", 0.9007, 0.779, 0.0297], ["N", 0.1675, 0.2414, 0.6877], ["O", 0.9908, 0.7538, 0.2599], ["Mg", 0.6154, 0.5401, 0.8463], ["Mg", 0.7957, 0.4336, 0.2143], ["Mg", 0.2194, 0.6574, 0.5343], ["O", 0.8913, 0.2009, 0.7474], ["Mg", 0.8751, 0.4733, 0.9848], ["O", 0.1427, 0.3772, 0.1533], ["O", 0.4967, 0.9376, 0.7408], ["Mg", 0.3563, 0.5991, 0.2569], ["Mg", 0.1802, 0.5311, 0.1132], ["Mg", 0.2635, 0.1409, 0.1759], ["Mg", 0.1763, 0.8013, 0.2973], ["Mg", 0.9732, 0.9671, 0.4909], ["Mg", 0.5117, 0.9822, 0.5659], ["Mg", 0.9013, 0.1148, 0.2899], ["Mg", 0.2233, 0.7313, 0.7736], ["Mg", 0.3812, 0.5303, 0.9224], ["O", 0.9957, 0.1217, 0.4328], ["Mg", 0.3016, 0.1262, 0.7047], ["Mg", 0.3966, 0.1298, 0.3923], ["Mg", 0.5934, 0.7608, 0.1909], ["O", 0.6869, 0.8495, 0.9378], ["Mg", 0.9771, 0.3391, 0.1285], ["O", 0.2775, 0.0524, 0.0243], ["Mg", 0.2672, 0.7226, 0.0424], ["Mg", 0.8545, 0.9321, 0.9535], ["Mg", 0.2604, 0.9137, 0.5229], ["Mg", 0.1625, 0.0826, 0.9026], ["Mg", 0.4528, 0.3362, 0.2215], ["O", 0.3588, 0.258, 0.0976], ["O", 0.716, 0.2818, 0.498], ["O", 0.8623, 0.5915, 0.662], ["Mg", 0.8006, 0.2876, 0.6422], ["Mg", 0.8604, 0.5648, 0.4993], ["O", 0.7957, 0.4617, 0.3768], ["O", 0.2293, 0.003, 0.78], ["O", 0.2847, 0.7901, 0.6329], ["N", 0.1958, 0.5512, 0.7038], ["Mg", 0.6629, 0.1303, 0.4609], ["Mg", 0.0116, 0.1777, 0.6083], ["Mg", 0.5886, 0.3875, 0.6049], ["Mg", 0.5304, 0.5363, 0.1051], ["O", 0.8175, 0.9086, 0.436], ["O", 0.9709, 0.4303, 0.8537], ["Mg", 0.3872, 0.4563, 0.4539], ["Mg", 0.2132, 0.3537, 0.3083], ["O", 0.2414, 0.1971, 0.3418], ["Mg", 0.0394, 0.5991, 0.3218], ["O", 0.447, 0.1822, 0.8275], ["Mg", 0.6401, 0.5693, 0.369], ["N", 0.8091, 0.3191, 0.0323], ["Mg", 0.3936, 0.9486, 0.1012], ["Mg", 0.7185, 0.8181, 0.5403], ["O", 0.545, 0.9122, 0.1924], ["N", 0.035, 0.9599, 0.9389], ["O", 0.1881, 0.6286, 0.2533], ["O", 0.5508, 0.0073, 0.4056], ["Mg", 0.8314, 0.4845, 0.7707], ["Mg", 0.3857, 0.558, 0.6748], ["Mg", 0.656, 0.9046, 0.7929], ["Mg", 0.9909, 0.6687, 0.1132], ["O", 0.2464, 0.4203, 0.902], ["O", 0.0837, 0.2143, 0.9654], ["O", 0.5601, 0.462, 0.4683], ["Mg", 0.259, 0.3821, 0.736], ["Mg", 0.4559, 0.724, 0.4472], ["Mg", 0.694, 0.9453, 0.313], ["O", 0.4277, 0.4003, 0.6837], ["Mg", 0.5129, 0.3329, 0.8113], ["O", 0.7769, 0.863, 0.6974], ["Mg", 0.0351, 0.6264, 0.6571], ["O", 0.7273, 0.1101, 0.3028], ["O", 0.5146, 0.2357, 0.3381], ["Mg", 0.6504, 0.0046, 0.0222], ["Mg", 0.2373, 0.2286, 0.5199], ["O", 0.5149, 0.6674, 0.3019], ["O", 0.7211, 0.0614, 0.855], ["O", 0.3746, 0.6036, 0.518], ["N", 0.3446, 0.078, 0.5444], ["O", 0.4865, 0.9846, 0.9723], ["Mg", 0.6288, 0.3383, 0.0513], ["N", 0.0414, 0.7627, 0.7591], ["Mg", 0.1326, 0.0659, 0.3516], ["O", 0.5268, 0.4379, 0.9495], ["Mg", 0.8648, 0.7376, 0.7352], ["Mg", 0.1174, 0.5265, 0.864], ["N", 0.6871, 0.3671, 0.7534], ["O", 0.5966, 0.1698, 0.0862], ["Mg", 0.5094, 0.7619, 0.9297], ["Mg", 0.9925, 0.095, 0.0497], ["Mg", 0.0661, 0.9309, 0.7549], ["N", 0.614, 0.4269, 0.2023], ["O", 0.3576, 0.5836, 0.084], ["O", 0.2573, 0.8464, 0.1513], ["O", 0.3572, 0.4443, 0.2913], ["O", 0.9339, 0.5157, 0.1505], ["O", 0.1185, 0.919, 0.4179], ["O", 0.7786, 0.5812, 0.9003], ["O", 0.9773, 0.0167, 0.6458], ["Mg", 0.8713, 0.3212, 0.4194], ["Mg", 0.455, 0.7802, 0.6812], ["O", 0.2279, 0.3825, 0.4752], ["Mg", 0.0383, 0.2825, 0.8163], ["Mg", 0.7446, 0.7114, 0.9961], ["Mg", 0.4358, 0.1456, 0.9953], ["O", 0.7533, 0.6793, 0.4517], ["Mg", 0.0355, 0.7771, 0.9258], ["O", 0.7516, 0.8089, 0.2313]]}, "run_times": ["r²SCAN and HSE06 on the channel's crystal in our DFT code (4 atoms): 11 s on 16 vCPUs (Intel Xeon).", "melt, quench and vibrations of the glass with PET-MAD, 6 runs (136 atoms): 2,658 to 3,147 s each on 4 vCPUs (AMD EPYC).", "r²SCAN relaxation of the glass in our DFT code, 6 runs (136 atoms): 67 to 724 s each on 16 vCPUs (AMD EPYC, Intel Xeon).", "levels of the glass in our DFT code, once with HSE06 and twice with dielectric-dependent PBE0, 6 runs (136 atoms): 313 to 885 s each on 16 vCPUs (AMD EPYC, Intel Xeon).", "melt and quench of the insulator on the channel with PET-MAD, 10 runs (321 atoms): 1,213 to 1,875 s each on 16 vCPUs (AMD EPYC).", "r²SCAN relaxation of the stack in our DFT code, 10 runs (411 atoms): 348 to 1,313 s each on 16 vCPUs (AMD EPYC, Intel Xeon)."]}